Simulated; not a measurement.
{"formula": "KHClF", "space_group": "Ima2", "property": "relaxed structure and formation energy", "method": {"name": "r²SCAN", "program": "dft", "known_error": "On oxides and halides in our tests, it missed measured formation enthalpies by 0.07 eV per atom and volumes by 1% on average. Its competing phases and elements may have used any of our builds. Put on one zero, their energies agreed within 0.13 meV per atom in nine of ten, but about one magnetic run in fifty ended in another state."}, "notes": ["A learned potential took the relaxation's first steps, and DFT finished it. No distortion of lower symmetry was looked for, except any that an order of spins or orbitals brings, so the crystal may be unstable against one.", "The hull is built from a list of measured and predicted phases of these elements, in the same method. Most of those were relaxed by a learned potential and then loosely by DFT, which in a few left the potential's cell as it was.", "The formation energy leaves out zero-point energy, which matters with so much hydrogen.", "The formation energy is relative to bcc K, H₂ molecules, Cl₂ molecules and F₂ molecules.", "Our list of phases has no other structure of this formula, so none was compared.", "The gap of a halide in r²SCAN is typically 25 to 35% too narrow, by our tests."], "values": {"formation_energy_eV_per_atom": -1.939, "energy_above_hull_meV_per_atom": 22, "cohesive_energy_eV_per_atom": 3.28, "band_gap_eV": 5.8, "gap_is_direct": true, "least_direct_gap_eV": 5.8, "density_g_per_cm3": 2.02, "volume_Å3_per_atom": 19.39, "magnetic_order": "none", "dimensions_of_bonding": 3, "is_polar": true, "nearest_neighbours_Å": {"H–F": 1.0, "H–Cl": 1.8, "K–F": 2.9}, "neighbours": {"K": "4 F (2 at 2.90 and 2 at 3.17 Å) and 4 Cl at 3.13 Å", "H": "1 F at 1.00 Å, facing 1 Cl at 1.80 Å (F–H···Cl 178°)", "Cl": "1 H at 1.80 Å (bonded to another atom) and 4 K at 3.13 Å", "F": "1 H at 1.00 Å and 4 K (2 at 2.90 and 2 at 3.17 Å)"}, "shortest_distances_of_other_pairs_Å": {"K–K": 3.74}, "lowest_mixture_of_other_formulas": [{"formula": "KH3F4", "space_group": "R-3c", "share_of_atoms": 0.5, "formation_energy_eV_per_atom": -2.083, "structure_is_from": "the Materials Project"}, {"formula": "KCl", "space_group": "Fm-3m", "share_of_atoms": 0.25, "formation_energy_eV_per_atom": -2.238, "structure_is_from": "the Materials Project"}, {"formula": "KHCl2", "space_group": "I4/mcm", "share_of_atoms": 0.25, "formation_energy_eV_per_atom": -1.44, "structure_is_by_analogy": true}], "energy_above_that_mixture_meV_per_atom": 22}, "structure": {"cell": {"a": 7.486, "b": 6.419, "c": 6.455}, "sites": [["K", "4a", 0, 0, 0], ["H", "4b", 0.25, 0.0473, 0.4224], ["Cl", "4b", 0.25, 0.633, 0.1349], ["F", "4b", 0.25, 0.1512, 0.3077]], "relaxed_in": "r²SCAN", "before_relaxation": {"source": "a calculated one, made by putting other elements into a structure from the Materials Project or the Crystallography Open Database and relaxing it with the learned potential PET-OMat", "space_group": "Ima2", "cell": {"a": 7.76, "b": 6.504, "c": 6.558}, "sites": [["K", "4a", 0, 0, 0], ["H", "4b", 0.25, 0.0413, 0.4313], ["Cl", "4b", 0.25, 0.6339, 0.1368], ["F", "4b", 0.25, 0.1454, 0.3142]]}}, "notes_on_the_results": {"notes": ["No moments survive from a start with parallel spins.", "The band gap is direct, at Γ. The valence bands are as high at the zone-boundary point k = (1, 0, 0), to within 0.01 eV. Here k is in the reciprocal axes of the conventional cell."]}, "run_times": {"relaxation_and_ground_state": ["The learned potential PET-MAD, first guess at the structure, which DFT may not use (8 atoms): 13 s on 4 vCPUs (Intel Xeon).", "r²SCAN single point, 2 runs (8 atoms): 11 s (4×4×4 k-mesh, spin-polarised) and 12 s (256 k-points) on 4 vCPUs (Intel Xeon).", "r²SCAN relaxation (8 atoms, 4×4×4 k-mesh, 6 steps): 12 s on 4 vCPUs (Intel Xeon).", "r²SCAN single point with band energies, 2 runs (8 atoms, 4×4×4 k-mesh): 9 s (bands at 16 k-points) and 12 s (bands at 92 k-points) on 4 vCPUs (Intel Xeon).", "Together these used 4.6 vCPU-minutes."]}}